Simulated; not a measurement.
{"formula": "Bi2TeS2", "space_group": "R3m", "property": "point defect", "of": {"defect": "Pb on Bi's site", "site": ["Bi", "3a", 0, 0, 0.2097]}, "method": {"name": "DD-RSH-CAM supercell at one k-point, with the atoms held where r²SCAN+rVV10 left them after a search in PBEsol, and corrected for its size", "program": "VASP 6.6.1, with our DFT code for the band gap and the permittivities, our DFT code for the step to the valence-band top, and pydefect 0.10.1 for the correction", "known_error": "Four deep acceptors' levels were 0.4 to 1.2 eV deeper than measured. Any check of this hybrid's levels against measurement, here or in the notes, used r²SCAN's step from the supercell's highest filled level to the valence-band top. None was repeated with the hybrid's own step, which is used here. That step is calculated in our DFT code, and is taken to be the same in VASP."}, "notes": ["Charges from +3 to −1 were calculated, in a supercell of 50 atoms whose images lie 10.9 Å apart. There, at one mean-value k-point, away from Γ, VASP relaxed 19 defect structures with PBEsol, and then, with r²SCAN+rVV10, the best at each charge that the defect held. A relaxation stops, often at its first step in the second functional, once it is predicted to gain under 4 meV more in the first or 8 meV in the second, and that gain is counted. One that runs out of steps may have up to 50 meV left. The size correction (after Kumagai and Oba) uses a static permittivity of 14 to 89 by axis. Of two sites it is on the one that is lowest at a charge of −1, by 0.18 eV in PBEsol. Its other charges were started only there, and on another site its levels may differ.", "This Pb has no valence electron left to give once the defect's charge is +1, so at +3 the further holes are on the host's atoms. Only the nearest neighbours are listed, so longer bonds may be left out.", "The remaining notes are on the crystal's structure and ground state.", "The ground state's two gaps alone don't show whether spin–orbit coupling has inverted the bands.", "Without spin–orbit coupling, the gap in r²SCAN+rVV10 of a compound of Pb, Bi or Po can be far wider than the real one, as it is in PbTe and Bi₂Te₃.", "With spin–orbit coupling a gap in r²SCAN+rVV10 is usually too narrow, unless the bands are inverted, so it needn't be nearer the real one than the gap without."], "values": {"host_band_gap_eV": 1.08, "stable_charges": [3, -1], "transition_levels": [{"charges": "+3/-1", "above_valence_band_eV": 0.23, "below_conduction_band_eV": 0.85}]}, "structure": {"cell": {"a": 4.135, "c": 29.173}, "sites": [["Bi", "3a", 0, 0, 0], ["Bi", "3a", 0, 0, 0.2097], ["Te", "3a", 0, 0, 0.3957], ["S", "3a", 0, 0, 0.6035], ["S", "3a", 0, 0, 0.829]], "relaxed_in": "r²SCAN+rVV10", "starting_structure": "a calculated one, made by putting other elements into a structure from the Materials Project or the Crystallography Open Database and relaxing it with the learned potential PET-OMat"}, "ground_state": {"method": "r²SCAN+rVV10", "program": "our DFT code", "energy_above_hull_meV_per_atom": 21, "magnetic_order": "none"}, "notes_on_the_results": {"notes": ["VASP then ran DD-RSH-CAM on five of the defect's structures and on the perfect cell, with the atoms held. Those are the states that were stable in r²SCAN or might become so, and the hybrid hasn't tested any other charge. The valence-band top is the perfect cell's highest level, moved by DD-RSH-CAM's own step from its k-point to the true top, and the gap of 1.1 eV is DD-RSH-CAM's by our DFT code. These values leave out spin–orbit coupling, which narrows the ground state's gap by 0.73 eV. The step from the perfect cell's highest filled level to the valence-band top is 0.24 eV, by two DD-RSH-CAM runs in our DFT code on r²SCAN+rVV10's structures: the perfect supercell at its one k-point, and the crystal's own cell on a k-mesh. Having only one k-point shifts that level, usually downwards through the exact exchange, and counting the step from it cancels that error. DD-RSH-CAM's share of exact exchange falls from 100% at short range to 7% at long range, which is the inverse of the crystal's electronic permittivity, and is half way between at 0.4 Å.", "As the Fermi level rises through the gap, the defect's charge goes from +3 to −1. (+3/−1) lies 0.23 eV above the valence-band top and 0.85 eV below the conduction-band bottom. It takes more than one electron at once (negative U), and there the charge +2 lies 0.46 eV higher, +1 lies 0.49 eV higher and 0 lies 0.22 eV higher by a hydrogen-like estimate.", "Counting from the valence-band top, the study from r²SCAN+rVV10's energies, in HSE06's gap of 1.2 eV, has (+3/−1) at 0.13 eV. That puts (+3/−1) 1.03 eV below HSE06's conduction-band bottom.", "At a charge of −1, it has 6 S at 2.88 to 3.07 Å, where Bi had 6 S at 2.76 to 2.97 Å. At a charge of +3, it has 6 S at 2.73 to 3.19 Å, where Bi had 6 S at 2.76 to 2.97 Å, and lies 0.4 Å off the site, and one S atom has moved 2.0 Å off its site, and two S have formed a bond of 2.05 Å.", "Spin–orbit coupling is left out, and could move a level in the 6p shell of Pb by half an eV or more, though hardly one in its 6s shell. That near the valence-band top, and at so high a charge, (+3/−1) may not lie in the gap at all, given the error of the correction for the cell's size."]}, "run_times": {"this_property": ["Our DFT code, r²SCAN DFPT permittivity and Born charges with their ground state (5 atoms, 200 k-points, 675-point k-mesh for the density and further k-points of its own for the field's response): 26 s on 16 vCPUs (AMD EPYC).", "Our DFT code, RPA@r²SCAN dielectric matrix at one q-point with its ground state (5 atoms, 4 k-points, 1,292 empty bands, 150 eV screening cutoff): 6 s on 16 vCPUs (AMD EPYC).", "Our DFT code, DD-RSH-CAM single point (5 atoms, 121 k-points): 53 s on 16 vCPUs (Intel Xeon).", "Our DFT code, DD-RSH-CAM's screened stand-in single point with band energies (5 atoms, 121 k-points, bands at 4 k-points): 67 s on 16 vCPUs (AMD EPYC).", "Our DFT code, r²SCAN single point, 2 runs (5 atoms): 4 s (100 k-points) and 9 s (338 k-points) on 4 vCPUs.", "Our DFT code, r²SCAN single point with band energies, 3 runs (5 atoms): from 5 s (200 k-points, bands at 7 k-points) to 20 s (200 k-points, bands at 104 k-points) on 4 vCPUs (Intel Xeon), summing to 31 s.", "Our DFT code, HSE06 single point with band energies (5 atoms, 121 k-points, bands at 4 k-points): 70 s on 16 vCPUs (Intel Xeon).", "Our DFT code, r²SCAN DFPT Γ-point phonons, permittivity and Born charges with their ground state (5 atoms, 200 k-points, 675-point k-mesh for the density and further k-points of its own for the field's response): 1.7 min on 4 vCPUs (AMD EPYC).", "pydefect, finite-size charge corrections, 25 runs: 2 to 4 s each on 4 vCPUs (AMD EPYC), summing to 59 s.", "Our DFT code, DD-RSH-CAM single point of the perfect supercell for the step to the valence-band top (50 atoms, 1 k-point): 23 s on 16 vCPUs (Intel Xeon).", "Our DFT code, DD-RSH-CAM single point with band edges for the step to the valence-band top (5 atoms, 147 k-points): 15 s on 16 vCPUs (Intel Xeon).", "Its runs, timed or not, include those on the perfect crystal, and the semilocal search for the defect's structures."]}}